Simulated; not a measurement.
{"formula": "K2LaBiTe4", "space_group": "P2/m", "property": "refractive index and optical absorption", "method": {"name": "r²SCAN+rVV10 by independent particles, moved to HSE06's gap, without excitons, local fields, phonons or spin–orbit coupling", "program": "dft", "known_error": "In our tests on 54 crystals with direct gaps over 1.2 eV, it missed the refractive index measured below the gap by 3% on average, while Abbe numbers were about a quarter too high, and absorption near the edge was often only half the measured."}, "notes": ["If p, d or f levels of Bi and Te form a band edge, spin–orbit coupling mixes them, which can brighten a weak or forbidden transition, though not one that parity forbids, and can shrink the spread between polarisations. r²SCAN+rVV10 misplaces the f levels of La, so the transitions from or to them are unreliable.", "The onsets share the error of HSE06's gap. In our tests on 56 compounds of Tl, Pb or Bi, HSE06 without spin–orbit coupling missed the measured gap by 0.5 eV on average, and was usually too wide.", "Coordinates of k are in the reciprocal axes of the conventional cell.", "The remaining notes are on the crystal's structure and ground state.", "Without spin–orbit coupling, the gap in r²SCAN+rVV10 of a compound of Pb, Bi or Po can be far wider than the real one, as it is in PbTe and Bi₂Te₃.", "With spin–orbit coupling a gap in r²SCAN+rVV10 is usually too narrow, so it needn't be nearer the real one than the gap without."], "caution": "Some of these results are doubtful; see the notes after them.", "structure": {"cell": {"a": 8.001, "b": 4.612, "c": 8.545, "beta": 108.18}, "sites": [["K", "1a", 0, 0, 0], ["K", "1e", 0.5, 0.5, 0], ["La", "1f", 0, 0.5, 0.5], ["Bi", "1g", 0.5, 0, 0.5], ["Te", "2m", 0.2456, 0, 0.7196], ["Te", "2n", 0.267, 0.5, 0.2833]], "relaxed_in": "r²SCAN+rVV10", "starting_structure": "a calculated one from the Alexandria database"}, "values": {"refractive_index_at_long_wavelengths": 2.82, "electronic_permittivity": 7.97, "refractive_index_at_589_nm": 3.36, "refractive_index_at_589_nm_by_polarisation": {"nearly perpendicular to the ab plane": 2.98, "at 5° from a": 3.44, "along b": 3.63}, "birefringence_at_long_wavelengths": 0.297, "birefringence_at_589_nm": 0.642, "abbe_number": null, "onset_of_direct_absorption_at_1_per_μm_eV": 2.34, "onset_above_band_gap_eV": 0.24, "onset_of_direct_absorption_at_10_per_μm_eV": 2.64, "direct_absorption_at_589_nm_per_μm": 0, "efficiency_of_an_ideal_solar_cell_0.5_μm_thick_by_direct_absorption_percent": 13.8}, "ground_state": {"method": "r²SCAN+rVV10", "program": "dft", "energy_above_hull_meV_per_atom": 11, "magnetic_order": "none"}, "notes_on_the_results": {"notes": ["Every transition is moved up by 0.32 eV, which makes the least direct gap 2.23 eV, as in HSE06. The band gap in HSE06 is 2.11 eV, and without phonons nothing is absorbed between the two.", "The transition across r²SCAN+rVV10's least direct gap, at the zone-boundary point k = (0, 0, 0.5), is forbidden or nearly so: its Kane energy 2|p|²/m is under 0.01 eV. The first transition at that point whose mean Kane energy is 1 eV or more lies 0.31 eV higher.", "Some polarisation reaches 1 per μm at 2.31 eV, and at 2.54 eV all of them do, a spread of 0.23 eV. The first polarisation lies along b and the last at 3° from c, 90° apart.", "Up to 9 eV, the mean ε₂, smoothed by 0.1 eV, has peaks of 17 at 3.2 eV and 6.6 at 5.9 eV.", "The mean index rises by 0.8141 from 656 to 486 nm, for an Abbe number of 2.9, which doesn't count, since the crystal absorbs at or near those wavelengths.", "Sunlight (AM1.5G) offers 12.4 mA/cm² above the band gap of 2.11 eV, of which a film 500 nm thick on a mirror, with no reflection at its front, absorbs 8.4 by direct transitions. With only the radiative loss of a perfect absorber with that gap, a film's efficiency would be 13.8%.", "Spin–orbit coupling, which is left out, narrows the least direct gap by 0.67 eV, and may move the onsets by as much. The absorption at 589 nm could then be much stronger. A solar cell's efficiency could be far from this one."]}, "run_times": {"this_property": ["HSE06 single point with band energies (8 atoms, 45 k-points, bands at 8 k-points): 20 s on 16 vCPUs (Intel Xeon).", "r²SCAN+rVV10 single point with independent-particle optics (8 atoms, 54 k-points, 117 bands, k·p interpolation between the k-points): 41 s on 4 vCPUs (AMD EPYC).", "r²SCAN+rVV10 single point with independent-particle optics (8 atoms, 54 k-points, 1 k-point for the optics, 30 empty bands): 20 s on 4 vCPUs (AMD EPYC).", "Together these used 9.4 vCPU-minutes."]}}